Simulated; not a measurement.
{"formula": "Bi3GaO6", "space_group": "Cmc2_1", "property": "quasiparticle band gap", "method": {"name": "G₀W₀ from r²SCAN, without phonons or spin–orbit coupling, but for the values that name the coupling", "program": "dft", "known_error": "In our tests on nine simple compounds of Tl, Pb or Bi, G₀W₀ from r²SCAN was 0.3 eV too wide on average with spin–orbit coupling."}, "notes": ["For the gap with spin–orbit coupling, each band edge is moved as the coupling moves it in r²SCAN.", "The DFT code gives the quasiparticle levels, and our own scripts extrapolate them in plane waves and k-points and interpolate them onto a denser mesh of k-points.", "Coordinates of k are in the reciprocal axes of the conventional cell."], "values": {"band_gap_eV": 3.91, "gap_type": "indirect", "valence_top_at": "near k = (0, 1, 0.43)", "conduction_bottom_at": "near k = (0, 0.2, 0.32)", "least_direct_gap_eV": 4.1, "least_direct_gap_at": "zone-boundary point k = (0, 1, 0)", "numerical_error_eV": 0.09, "quasiparticle_weight_at_valence_top": 0.76, "quasiparticle_weight_at_conduction_bottom": 0.82, "gap_between_the_same_states_in_r²SCAN_eV": 3.02, "gap_between_the_same_states_with_bare_exchange_eV": 10.2, "band_gap_with_spin_orbit_eV": 3.29, "conduction_bottom_with_spin_orbit_at": "near k = (0, 0.42, 0)", "least_direct_gap_with_spin_orbit_eV": 3.45}, "structure": {"cell": {"a": 9.516, "b": 11.87, "c": 5.447}, "sites": [["Bi", "4a", 0, 0.1005, 0], ["Bi", "8b", 0.1917, 0.3828, -0.0135], ["Ga", "4a", 0, 0.3047, 0.5409], ["O", "4a", 0, 0.276, 0.2131], ["O", "4a", 0, 0.4395, 0.7151], ["O", "8b", 0.1494, 0.0334, 0.2598], ["O", "8b", 0.1634, 0.2492, 0.6943]], "relaxed_in": "r²SCAN", "starting_structure": "a calculated one from the Alexandria database"}, "ground_state": {"method": "r²SCAN", "program": "dft", "energy_above_hull_meV_per_atom": 58, "band_gap_eV": 3.02, "band_gap_with_spin_orbit_eV": 2.39, "magnetic_order": "none"}, "notes_on_the_results": {"notes": ["On 16 k-points, with the screening and the empty bands cut off at 100 eV, G₀W₀'s gap is an unconverged 3.50 eV. Extrapolating the mesh, from 8 and 16 points, changes that by −0.01 eV. Extrapolating the basis, by runs with harder PAW files and cutoffs of up to 260 eV on a coarser mesh, and by a remainder that is fitted to higher cutoffs in small cells, changes it by +0.42 eV. An edge lies between the mesh's points, where the correction is interpolated. The numerical error is about ±0.09 eV, mostly from the basis."]}, "run_times": {"this_property": ["G₀W₀@r²SCAN quasiparticle energies with their ground state, 4 runs (20 atoms): from 16 s (2 k-points, 793 bands, 100 eV screening cutoff) to 67 s (2 k-points, 1,607 bands, 165 eV screening cutoff) on 4 vCPUs (Intel Xeon), summing to 3.0 min.", "G₀W₀@r²SCAN quasiparticle energies with their ground state, 2 runs (20 atoms): 25 s (16 k-points, 793 bands, 100 eV screening cutoff) and 71 s (2 k-points, 3,055 bands, 260 eV screening cutoff) on 16 vCPUs.", "r²SCAN single point with band energies, 2 runs (20 atoms, 32 k-points): 13 s (bands at 3 k-points) and 14 s (bands at 2 k-points) on 4 vCPUs (Intel Xeon 6975P-C).", "r²SCAN+SOC single point with band energies (20 atoms, 32 k-points, with a search for the band edges over many further k-points): 60 s on 16 vCPUs (Intel Xeon).", "Together these used 55 vCPU-minutes."]}}